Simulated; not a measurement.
{"formula": "BaSb2S4", "space_group": "P2_1/c", "property": "Mössbauer parameters", "of": {"nucleus": "121Sb"}, "method": {"name": "r²SCAN+rVV10", "program": "dft", "known_error": "In our tests its isomer shifts missed 16 measured ones by 0.5 mm/s on average, and its quadrupole couplings missed 83 measured ones of various elements, three of them Sb's, by 10% in the median."}, "notes": ["The parameters are for atoms at rest. Velocities are for the γ ray of 37.13 keV. The coupling is eQVzz, for the ground level's tabulated quadrupole moment Q of −543 mb (Stone, IAEA, INDC(NDS)-0833, 2021). A site's number counts its element's sites in the structure's order.", "The isomer shift is against InSb, from the density at the nucleus by a straight line that is fitted to the measured shifts of 16 sites. In our tests that line put InSb itself at +0.47 mm/s, and not at zero. How well it ranks similar crystals hasn't been tested.", "Spin–orbit coupling is left out, which can move the gradients at and beside Sb. In our tests it moved some heavy elements' by next to nothing, and Bi's in Bi₂Se₃ by over half.", "The remaining notes are on the crystal's structure and ground state.", "The gap in r²SCAN+rVV10 is typically 20 to 30% too narrow, by our tests."], "values": {"sites": {"Sb1": {"isomer_shift_mm_per_s": -6.25, "quadrupole_coupling_mm_per_s": 6.54, "Vzz_1e21_V_per_m2": -14.9, "asymmetry": 0.08, "Vzz_axis": "at 26° to its shortest bond (to S)"}, "Sb2": {"isomer_shift_mm_per_s": -4.25, "quadrupole_coupling_mm_per_s": 10.11, "Vzz_1e21_V_per_m2": -23.1, "asymmetry": 0.25, "Vzz_axis": "at 57° to its shortest bond (to S)"}, "Sb3": {"isomer_shift_mm_per_s": -5.36, "quadrupole_coupling_mm_per_s": 11.42, "Vzz_1e21_V_per_m2": -26.0, "asymmetry": 0.48, "Vzz_axis": "at 31° to its shortest bond (to S)"}, "Sb4": {"isomer_shift_mm_per_s": -4.99, "quadrupole_coupling_mm_per_s": 11.47, "Vzz_1e21_V_per_m2": -26.2, "asymmetry": 0.21, "Vzz_axis": "at 31° to its shortest bond (to S)"}}, "mean_isomer_shift_mm_per_s": -5.21}, "structure": {"cell": {"a": 8.977, "b": 8.211, "c": 20.525, "beta": 100.95}, "sites": [["Ba", "4e", 0.0183, 0.0529, 0.2981], ["Ba", "4e", 0.4778, 0.5428, 0.1912], ["Sb", "4e", 0.0757, 0.7031, 0.9693], ["Sb", "4e", 0.1991, 0.5237, 0.6241], ["Sb", "4e", 0.3464, 0.0023, 0.886], ["Sb", "4e", 0.3546, 0.1553, 0.504], ["S", "4e", 0.0037, 0.1633, 0.1517], ["S", "4e", 0.1302, 0.0052, 0.5739], ["S", "4e", 0.156, 0.1525, 0.9634], ["S", "4e", 0.2438, 0.6756, 0.7291], ["S", "4e", 0.2686, 0.1548, 0.7839], ["S", "4e", 0.278, 0.5559, 0.9152], ["S", "4e", 0.4227, 0.1543, 0.1536], ["S", "4e", 0.4626, 0.7066, 0.5604]], "relaxed_in": "r²SCAN+rVV10", "starting_structure": "a measured one from the Crystallography Open Database"}, "ground_state": {"method": "r²SCAN+rVV10", "program": "dft", "energy_above_hull_meV_per_atom": 0, "magnetic_order": "none"}, "notes_on_the_results": {"notes": ["By Löwdin's projections, Sb2's valence shell holds 1.78 s and 2.45 p electrons, of which the p orbital along the axis of Vzz holds 0.99 electrons, and the two across it 0.73 each on average; Sb3's valence shell holds 1.83 s and 2.39 p electrons, of which the p orbital along the axis of Vzz holds 0.93 electrons, and the two across it 0.73 each on average; Sb4's valence shell holds 1.80 s and 2.44 p electrons, of which the p orbital along the axis of Vzz holds 0.95 electrons, and the two across it 0.74 each on average. These counts move charge from anions to cations, so they compare only between sites with like neighbours, and to about 0.03 electron. In our tests such counts followed large changes of a gradient, but not always those of about 10%. In a few test crystals an s electron was worth about −19 mm/s of shift, and a p electron +1."]}, "run_times": {"this_property": ["r²SCAN+rVV10 single point with electric field gradients (56 atoms, 32 k-points): 47 s on 16 vCPUs (AMD EPYC).", "r²SCAN+rVV10 single point (56 atoms, 32 k-points): 93 s on 16 vCPUs (AMD EPYC).", "Together these used 37 vCPU-minutes."]}}